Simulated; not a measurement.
{"formula": "Ga2Te3", "space_group": "I4_1md", "property": "band gap under pressure", "method": {"name": "r²SCAN+rVV10, from cells of slightly less and more volume with the shape and atoms relaxed, at 0 K", "program": "dft", "known_error": "In our tests of r²SCAN on nine mostly stiff crystals without moments, the gap's dE/d ln V was on average 1.0 eV from the measured one and its dE/dP 7 meV per GPa, though a soft crystal's error per GPa can be many times that."}, "notes": ["The slopes leave out spin–orbit coupling, which can change them.", "The remaining notes are on the crystal's structure and ground state.", "The gap in r²SCAN+rVV10 is typically 20 to 30% too narrow, by our tests.", "With spin–orbit coupling a gap in r²SCAN+rVV10 is usually too narrow, so it needn't be nearer the real one than the gap without."], "caution": "Some of these results are doubtful; see the notes after them.", "structure": {"cell": {"a": 7.691, "c": 11.708}, "sites": [["Ga", "8b", 0, 0.2319, 0], ["Te", "4a", 0, 0, 0.6173], ["Te", "8b", 0, 0.2449, 0.2236]], "relaxed_in": "r²SCAN+rVV10", "starting_structure": "a calculated one from the Alexandria database"}, "values": {"gap_slope_with_pressure_meV_per_GPa": -103, "gap_slope_with_log_volume_eV": 2.16, "least_direct_gap_slope_with_log_volume_eV": 0.53, "hydrostatic_bulk_modulus_GPa": 20.9}, "ground_state": {"method": "r²SCAN+rVV10", "program": "dft", "energy_above_hull_meV_per_atom": 32, "band_gap_eV": 1.21, "band_gap_with_spin_orbit_eV": 1.01, "magnetic_order": "none"}, "notes_on_the_results": {"notes": ["With 2% less and more volume (steps of 0.02 in ln V), and the shape and atoms relaxed, the pressure changes by +0.44 and −0.40 GPa, which is a bulk modulus of 20.9 GPa. Each 1% of volume changes a by 0.25% and c by 0.50%.", "The r²SCAN+rVV10 gap changes by −47 meV when squeezed and by +40 meV when stretched, so dE/d ln V is 2.16 eV and dE/dP is −103.3 meV per GPa.", "The least direct gap changes by −12 meV when squeezed and by +9 meV when stretched, so its dE/d ln V is 0.53 eV and its dE/dP is −25.2 meV per GPa.", "A slope of under 1 eV in the volume is within the method's error, so even its sign is unsure.", "The remaining notes are on the crystal's structure and ground state.", "The crystal lies 32 meV per atom above another structure of this formula, one from the Materials Project in space group Cc."]}, "run_times": {"this_property": ["r²SCAN+rVV10 relaxation in a fixed cell, 5 runs (10 atoms, 5×5×5 k-mesh): from 10 s to 20 s (both of those: 3 steps) on 16 vCPUs (AMD EPYC), summing to 76 s.", "r²SCAN+rVV10 single point with band energies, 3 runs (10 atoms, 3×3×3 k-mesh, bands at 34 k-points): 20 to 27 s each on 4 vCPUs (AMD EPYC), summing to 68 s.", "Together these used 25 vCPU-minutes."]}}